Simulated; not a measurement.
{"step": "SiH3* → SiH2* + H*", "face": "NiSi(010)", "about": "Part of a network of reactions for the thermal atomic layer deposition of NiSi on itself. The slab was cut from the crystal at rev-vdW-DF2's lattice (a = 5.156, b = 3.364, c = 5.600 Å), and is 6.7 Å thick, with its lowest 40% of atoms held and Ni and Si outermost. In rev-vdW-DF2 its surface energy is 16% above that of the lowest face that was tried, (111), at chemical potentials midway between those of the film's equilibria with its two neighbouring solids. In rev-vdW-DF2's tests of this slab with Cl, CO and an adatom, a finer k-mesh than the energies' moved an energy of adsorption by up to 0.01 eV (0.9%), a wider cell (where the site was the same) by 0.05 eV (3.9%), and more held layers by 0.03 eV (2.3%), where the percentages are of those energies' mean size. Large adsorbates in the wide cell also shift the top atoms sideways, by up to 0.5 Å, which those tests don't cover. ", "method": "Plane-wave PAW DFT in our DFT code. rev-vdW-DF2 made the structures and vibrations, from starts that learned potentials proposed, and r²SCAN+rVV10, optB88-vdW and RPBE are single points on those structures. optB88-vdW is close kin to rev-vdW-DF2, so their agreement shows little, and RPBE has no dispersion, so it binds large fragments too weakly. A star marks what is adsorbed. Each fragment is alone in its cell on a clean face, where a film that grows is crowded and rough. Energies are electronic, with no zero-point energy unless they say so. The slab is Ni40Si40, with its lowest 32 atoms held, in a cell of 1.16 nm² by 22.5 Å, with a dipole correction. Its k-mesh is 2×2 shifted for structures and 3×3 shifted for energies, which are extrapolated from a Gaussian smearing of 0.2 eV. Each energy had a search for lower electronic states. rev-vdW-DF2's also tested for a magnet, and the other methods have spin only where it found one. Wavenumbers are with the slab held still, so by the reduced mass the stretch of a bond to one of its atoms is too low, by up to about half where that atom is much the lighter. Reactants and products are each at their lowest found, and apart, from runs that aren't among those timed here. Atoms count as bonded within 1.22 times the sum of their covalent radii plus 0.1 Å, and hollows of different stacking aren't told apart.", "search": "The learned potential PET-MAD began 18 scans and 40 guesses with the bonds half made, and refined the lowest, which it also tried at 24 other places. Another learned potential climbed from 32 copies of the lowest tops. DFT tried 3 of the lowest paths, and a lower one may exist. Moves between sites and conformers are taken to be faster than the step. One calculator jumped between all these structures, which is the likely cause of any warning on its trajectory's energy.", "known_errors": ["Against 15 barriers of small molecules on Ru, Rh, Ir and NiAl, derived from measurements (three are those of functionals that match molecular beams, one of them RPBE), the mean absolute error was 0.41 eV (46% of the mean size) in rev-vdW-DF2, 0.50 (55%) in r²SCAN+rVV10, 0.35 (39%) in optB88-vdW and 0.16 (18%) in RPBE. On average rev-vdW-DF2 put the 7 from the gas 0.56 eV (77%) too low, the 5 splittings on the surface 0.29 eV (31%) too low and the 3 recombinations 0.28 eV (22%) too high. In rev-vdW-DF2, 29 differences between them of over 0.2 eV (0.87 on average) were 58% off, and 86% had the right sign. So rev-vdW-DF2 missed our pass mark (0.2 eV and 25%, with differences under 50% off and 85% right in sign). RPBE met it. Trends between faces are barely tested. No measured case had a halogen, a precursor or a large ligand, or was on Mo or a silicide.", "A random 162 steps were searched again on PET-MAD alone, about three times as hard and from another seed. In rev-vdW-DF2 its top was over 0.1 eV lower (about 14% of a typical barrier) in 24, and that much higher in 11. Only 10 of the lower ones were converged saddles that lead to the products, and those were at most 0.5 eV lower.", "As a test of the program alone, VASP made r²SCAN+rVV10 single points on the same structures for 1099 steps of smaller fragments without spin. Its barriers differed from our DFT code's by a mean 0.004 eV (0.6% of their mean size), and by at most 0.03."], "outcome": "The top is a saddle that was converged on DFT's forces, with a negative curvature along its mode. DFT relaxations from its two sides gave the structures before and after it. Those could stop at 0.05 eV/Å, so either may be a shelf and no true minimum.", "top_above_the_reactants_eV": {"r²SCAN+rVV10": 0.38, "optB88-vdW": 0.48, "RPBE": 0.47}, "reaction_energy_eV": {"rev-vdW-DF2": -0.71, "r²SCAN+rVV10": -0.95, "optB88-vdW": -0.67, "RPBE": -0.66, "range": "0.29 eV, 39% of their mean size (0.28 eV without RPBE)", "signs": "agree"}, "rates": {"about": "By transition-state theory, at kT/h over the highest in free energy of the top and the two sides, with no tunnelling, diffusion or count of equivalent paths. Where two fragments meet, a constant is per site, and is to be multiplied by both coverages. The adsorbate's atoms vibrate harmonically on a rigid slab, with imaginary modes and those under 50 cm⁻¹ raised to that, which understates the entropy of what is loosely bound.", "°C": [200, 300, 400], "forward": {"rev-vdW-DF2_zero_point_change_to_the_top_eV": -0.07, "rev-vdW-DF2_prefactor_over_the_top_at_300_°C_per_s": "2.6e+12", "log10_rate_constant_per_s": {"rev-vdW-DF2": [8.7, 9.4, 9.8], "r²SCAN+rVV10": [9.1, 9.7, 10.1], "optB88-vdW": [8.0, 8.8, 9.3], "RPBE": [8.0, 8.8, 9.4], "range": [1.1, 0.9, 0.8], "range_without_RPBE": [1.1, 0.9, 0.8]}}, "backward": {"rev-vdW-DF2_zero_point_change_to_the_top_eV": -0.05, "rev-vdW-DF2_prefactor_over_the_top_at_300_°C_per_s": "7.5e+12", "log10_rate_constant_per_s": {"rev-vdW-DF2": [1.4, 3.5, 4.9], "r²SCAN+rVV10": [-0.8, 1.6, 3.3], "optB88-vdW": [1.1, 3.2, 4.7], "RPBE": [1.3, 3.4, 4.8], "range": [2.2, 1.9, 1.6], "range_without_RPBE": [2.2, 1.9, 1.6]}}}, "in_rev-vdW-DF2": {"apart": {"SiH3*": "Si to 1 Ni and 1 Si; H to 1 Ni", "H*": "H to 1 Si", "SiH2*": "Si to 1 Ni and 2 Si; H to 1 Ni"}, "along_the_path": {"before": {"eV_against_the_top_on_the_structures_mesh": -0.35, "parting_Si1–H2_Å": 1.5, "bonded": "Si to 2 Ni and 1 Si; H to 1 Ni"}, "top": {"eV_against_the_top_on_the_structures_mesh": 0.0, "parting_Si1–H2_Å": 2.1, "bonded": "Si to 2 Ni and 2 Si; H to 1 Si; H to 1 Ni"}, "after": {"eV_against_the_top_on_the_structures_mesh": -0.34, "parting_Si1–H2_Å": 3.44, "bonded": "Si to 2 Ni and 1 Si; H to 1 Si; H to 1 Ni"}}, "at_the_top": {"bonds_to_the_slab_Å": {"Si1–Ni(s)": [2.16, 2.29], "Si1–Si(s)": [2.74, 2.74], "H2–Si(s)": [1.59], "H4–Ni(s)": [1.71]}, "own_bonds_Å": {"Si1–H3": 1.49, "Si1–H4": 1.59}, "bader_charge_e": -0.23, "bader_charges_e": {"Si1": 1.57, "H2": -0.62, "H3": -0.6, "H4": -0.57}, "work_function_eV": {"clean": 5.01, "with_it": 4.7}, "d_band_centre_of_the_bonded_atoms_when_clean_eV": -1.77, "largest_move_of_a_slab_atom_Å": 0.21, "wavenumbers_cm-1": "255i 209 290 345 395 472 560 630 1145 1623 1625 2148", "structure_Å": "Si1 0.00 0.00 1.59; H2 -1.80 1.07 1.45; H3 0.19 0.34 3.03; H4 -0.80 -1.38 1.63; Si(s) -1.47 1.71 0.04; Si(s) 2.13 -0.87 0.09; Ni(s) -0.14 -1.73 0.09; Ni(s) 0.68 0.88 -0.27"}}, "doubts": ["Some of these results are doubtful; see the notes after them."], "notes_on_the_results": {"doubts": ["SiH3* has a pose 0.10 eV lower in rev-vdW-DF2 that counts as broken, though its Si–H distance is only 2.08 Å, so its energy depends on where a bond is taken to end."]}, "run_times": ["a search for a fragment's poses with the learned potential PET-MAD (84 atoms): 273 s on 16 vCPUs (Intel Xeon).", "a search for a step's saddles with the learned potential PET-MAD (84 atoms): 1,799 s on 16 vCPUs (Intel Xeon).", "rev-vdW-DF2 search for a saddle and its ends in our DFT code, with the learned potential PET-MAD choosing the steps (84 atoms): 1,801 s on 16 vCPUs (Intel Xeon).", "rev-vdW-DF2 relaxation of a slab in our DFT code (80 atoms): 40 s on 16 vCPUs (Intel Xeon).", "rev-vdW-DF2 single point on a slab in our DFT code, with a search for lower electronic states, 3 runs (80 to 84 atoms): 25 to 288 s each on 16 vCPUs (AMD EPYC, Intel Xeon).", "r²SCAN+rVV10 single point on a slab in our DFT code, with a search for lower electronic states, 2 runs (80 to 84 atoms): 243 to 391 s each on 16 vCPUs (Intel Xeon).", "optB88-vdW single point on a slab in our DFT code, with a search for lower electronic states, 2 runs (80 to 84 atoms): 46 to 48 s each on 16 vCPUs (AMD EPYC, Intel Xeon).", "RPBE single point on a slab in our DFT code, with a search for lower electronic states, 2 runs (80 to 84 atoms): 28 to 70 s each on 16 vCPUs (AMD EPYC, Intel Xeon).", "searches for saddles and their ends with a learned potential, and not DFT (84 atoms): 6 s on one shared H100.", "rev-vdW-DF2 force constants of an adsorbate by finite differences in our DFT code (84 atoms): 240 s on 16 vCPUs (AMD EPYC)."]}